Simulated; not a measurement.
{"formula": "HoCoO3", "space_group": "Pnma", "property": "an insulator's band gap by Slater's half-occupation idea, a semilocal stand-in for GW", "method": {"name": "the DFT-1/2 method, starting from the crystal as relaxed in r²SCAN+U (U = 2.3 eV on Co)", "program": "VASP 6.6.1; Quantum ESPRESSO 7.5 for the free atoms' tabulated potentials", "run_in": "PBEsol-1/2", "in_general": "Ferreira, Marques and Teles's method (2008) adds to PBEsol the change in an atom's potential on losing half an electron, cut off to give the widest gap. It is self-consistent, without spin–orbit coupling. Against Tran and Blaha's measured gaps (2017), ours average 0.3 eV too wide for 32 semiconductors (at worst 1.0), and too narrow for five wide-gap oxides (0.5), seven wide-gap halides (1.0), and copper(I) oxide and halides (0.9). Quantum ESPRESSO's atomic code gives that change in the potential, and VASP the levels. Our own scripts trim the change, add it to the PAW data, choose the shells and radii, and find the band edges.", "caveats": ["Its base functional and its rule for d shells were kept here partly because the alternatives overshot measured gaps further, and this crystal may have been among those compared.", "Our PAW files hold the 4f electrons of Ho in the core, as those of a trivalent ion, so its 4f moments and levels are left out unless a method treats that shell by name."]}, "caution": "Some of these results are doubtful; see the notes after them.", "values": {"band_gap_in_PBEsol-1/2_in_eV": 0.33, "excess_of_the_least_direct_gap_over_the_band_gap_in_PBEsol-1/2_in_eV": 0}, "structure": {"cell": {"a": 5.403, "b": 7.334, "c": 5.105}, "sites": [["Ho", "4c", 0.0714, 0.25, 0.4805], ["Co", "4a", 0, 0, 0], ["O", "4c", 0.4725, 0.25, 0.6], ["O", "8d", 0.1991, 0.5503, 0.6935]], "relaxed_in": "r²SCAN+U (U = 2.3 eV on Co)", "starting_structure": "a measured one from the Crystallography Open Database"}, "notes_on_the_results": {"notes": ["Band gap in PBEsol-1/2, by VASP, on the structure that r²SCAN+U gave: 0.33 eV, direct, at Γ.", "In plain PBEsol, the valence top's projection on the atoms' orbitals is 78% Co d and 17% O p. O 2p held at least a quarter of the top at a later stage, once another shell had been corrected. Half an electron was taken from each of Co 3d and O 2p.", "The radii were scanned on a coarser k-mesh, where plain PBEsol gives a gap of 0.31 eV. Each shell was scanned with the other kept shells corrected. With Co 3d's potential cut off at 1.37, 1.60 and 1.88 Å, the gap is 0.24, 0.24 and 0.22 eV, against 0.18 without it, so 1.54 Å was taken, at the peak of a curve through those. With O 2p's potential cut off at 0.66, 0.77 and 0.90 Å, the gap is 0.33, 0.33 and 0.33 eV, against 0.32 without it, so 0.77 Å was taken.", "With the correction, the projection is 70% Co d and 26% O p at the valence top, and 72% Co d and 21% O p at the conduction bottom. Both edges have much Co d in them. The correction lowers all of a shell's orbitals alike, so the method is unreliable for such a gap.", "Band gap in r²SCAN+U itself, by our DFT code in the ground state: 1.94 eV, indirect, from the zone-boundary point k = (0.5, 0, 0.5) to Γ. Here k is in the reciprocal axes of the conventional cell."], "on_the_method": {"caveats": ["With the correction, the projection is 70% Co d and 26% O p at the valence top, and 72% Co d and 21% O p at the conduction bottom. Both edges have much Co d in them. The correction lowers all of a shell's orbitals alike, so the method is unreliable for such a gap."]}}, "run_times": {"this_calculation": ["VASP, PBEsol-1/2 ground state and band-edge search, with the coarser runs that choose the correction (20 atoms, 54 k-points): 18 min on 16 vCPUs (AMD EPYC)."]}}